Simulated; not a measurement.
{"formula": "HfPt6Sn", "space_group": "P4/mmm", "property": "relaxed structure and formation energy", "method": {"name": "r²SCAN", "program": "our DFT code", "known_error": "On alloys and other crystals with few anions or none in our tests, it missed measured formation enthalpies by 0.05 eV per atom and volumes by 1.5% on average. Its competing phases and elements may have used any of our builds. Put on one zero, their energies agreed within 0.13 meV per atom in nine of ten, but about one magnetic run in fifty ended in another state."}, "notes": ["A learned potential took the relaxation's first steps, and DFT finished it. No distortion of lower symmetry was looked for, except any that an order of spins or orbitals brings, so the crystal may be unstable against one.", "The values with spin–orbit coupling rest on a further run, with no atom moved. All the others leave it out. In our tests on six compounds, our DFT code and VASP differed by 0.01 eV per atom on average in the coupling's effect on the formation energy.", "The hull is built from a list of measured and predicted phases of these elements, in the same method. Most of those were relaxed by a learned potential and then loosely by DFT, which in a few left the potential's cell as it was.", "In our tests the cohesive energies of 22 transition metals missed by 0.4 eV per atom on average, and a compound carries its elements' errors in proportion.", "The states at the Fermi level are averaged over about 0.1 eV.", "A label such as Pt1 counts that element's sites, in the structure's order.", "The formation energy is relative to hcp Hf, fcc Pt and grey Sn.", "Our list of phases has no other structure of this formula, so none was compared.", "r²SCAN puts grey tin, the reference for Sn, about 0.1 eV per atom too far below white tin, the metal (against the real difference in Mehl et al., arXiv:2010.07168). So a metal's formation energy can be about 0.1 eV too high for each Sn atom, as our fit to measured intermetallics also finds, with a wide scatter. That changes its energy above the hull only where elemental Sn is a competing phase."], "values": {"formation_energy_eV_per_atom": -0.783, "energy_above_hull_meV_per_atom": 0, "cohesive_energy_eV_per_atom": 6.25, "band_gap_eV": 0.0, "states_at_fermi_level_per_eV_per_atom": 0.23, "unenhanced_sommerfeld_coefficient_mJ_per_K2_per_mol_of_atoms": 0.53, "density_g_per_cm3": 18.79, "volume_Å3_per_atom": 16.21, "magnetic_order": "none", "formation_energy_with_spin_orbit_eV_per_atom": -0.748, "band_gap_with_spin_orbit_eV": 0.0, "states_at_fermi_level_with_spin_orbit_per_eV_per_atom": 0.22, "dimensions_of_bonding": 3, "is_polar": false, "nearest_neighbours_Å": {"Hf–Pt": 2.81, "Pt–Pt": 2.81, "Pt–Sn": 2.84}, "neighbours": {"Hf": "12 Pt (8 at 2.81 and 4 at 2.84 Å) [cuboctahedron]", "Pt1": "8 Pt at 2.81 Å and 4 Hf at 2.84 Å [cuboctahedron]", "Pt2": "4 Sn at 2.84 Å and 8 Pt at 2.87 Å [cuboctahedron]", "Pt3": "2 Hf at 2.81 Å, 8 Pt (2 at 2.81, 4 at 2.84 and 2 at 2.87 Å) and 2 Sn at 2.87 Å [cuboctahedron]", "Sn": "12 Pt (4 at 2.84 and 8 at 2.87 Å) [cuboctahedron]"}, "lowest_mixture_of_other_formulas": [{"formula": "Hf3Pt15Sn2", "space_group": "P4/mmm", "share_of_atoms": 0.625, "formation_energy_eV_per_atom": -0.858, "structure_is_from": "our own calculations"}, {"formula": "HfPt9Sn2", "space_group": "P4/mmm", "share_of_atoms": 0.375, "formation_energy_eV_per_atom": -0.655, "structure_is_from": "Alexandria"}], "energy_above_that_mixture_meV_per_atom": -1}, "structure": {"cell": {"a": 4.011, "c": 8.061}, "sites": [["Hf", "1a", 0, 0, 0], ["Pt", "1c", 0.5, 0.5, 0], ["Pt", "1d", 0.5, 0.5, 0.5], ["Pt", "4i", 0, 0.5, 0.2445], ["Sn", "1b", 0, 0, 0.5]], "relaxed_in": "r²SCAN", "before_relaxation": {"source": "a calculated one from the Alexandria database", "space_group": "P4/mmm", "cell": {"a": 4.04, "c": 8.124}, "sites": [["Hf", "1a", 0, 0, 0], ["Pt", "1c", 0.5, 0.5, 0], ["Pt", "1d", 0.5, 0.5, 0.5], ["Pt", "4i", 0, 0.5, 0.2435], ["Sn", "1b", 0, 0, 0.5]]}}, "notes_on_the_results": {"notes": ["The relaxed crystal is itself among the listed phases, one from Alexandria.", "No lower state came from starting with parallel spins.", "Its electrons could fill whole bands, but these overlap the next by at least 0.77 eV."]}, "run_times": {"relaxation_and_ground_state": ["The learned potential PET-MAD, first guess at the structure, which DFT may not use (8 atoms): 17 s on 4 vCPUs (AMD EPYC).", "Our DFT code, r²SCAN single point, 5 runs (8 atoms): from 8 s (216 k-points, light settings) to 19 s (648 k-points) on 4 vCPUs (AMD EPYC), summing to 63 s.", "Our DFT code, r²SCAN relaxation (8 atoms, 294 k-points, 4 steps): 16 s on 4 vCPUs (AMD EPYC).", "Our DFT code, r²SCAN single point with band energies, 2 runs (8 atoms, 384 k-points): 13 s (bands at 9 k-points) and 23 s (bands at 160 k-points) on 4 vCPUs (AMD EPYC).", "Our DFT code, r²SCAN single point with band energies (8 atoms, 384 k-points, bands at 513 k-points): 12 s on 16 vCPUs (AMD EPYC).", "Our DFT code, r²SCAN single point with density of states (8 atoms, 144 k-points, 1,152-point k-mesh for the density of states): 20 s on 4 vCPUs (AMD EPYC).", "Our DFT code, r²SCAN+SOC single point with density of states (8 atoms, 144 k-points, 1,152-point k-mesh for the density of states): 28 s on 16 vCPUs (AMD EPYC).", "Together these used 21 vCPU-minutes."]}}